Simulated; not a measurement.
{"formula": "CsDyZnSe3", "space_group": "Cmcm", "property": "effective masses", "method": {"name": "r²SCAN+rVV10 without spin–orbit coupling or phonons, as the bare bands' conductivity masses, averaged over each edge's carriers at 300 K", "program": "Our DFT code and BoltzTraP2 26.3.1", "known_error": "We have no test with 4f electrons in the core, and in our tests against HSE06 with spin–orbit coupling, r²SCAN's mean masses were 8% off for the electrons of 12 semiconductors and 13% off for the holes of nine, which were mostly too light."}, "notes": ["A carrier's mass is the harmonic mean over directions.", "The distance to the next band is the least at one k-point, among the states within 0.1 eV of the edge.", "Real 4f levels, which are left out, can lie within the gap, and then take the place of a band edge.", "Coordinates of k are in the reciprocal axes of the conventional cell.", "The remaining notes are on the crystal's structure and ground state.", "Dy is calculated as trivalent, with its 4f electrons held in the core, so their moment and levels are left out. Its PAW file is pslibrary's, regenerated with an added f projector that was set by agreement with VASP.", "The gap in r²SCAN+rVV10 is usually too narrow, but the 4f levels that are left out, above all Pr's and Tb's, can really lie inside a wide gap, and make the real one narrower still."], "values": {"electron_mass_mₑ": 0.59, "electron_masses_by_direction_mₑ": {"along a": 0.26, "along c": 1.3, "along b": 2.2}, "electron_density_of_states_mass_mₑ": 0.87, "effective_density_of_conduction_states_at_300_K_per_cm3": 2e+19, "conduction_bottom_at": "zone-boundary point k = (0, 1, 0)", "distance_to_the_next_conduction_band_eV": 0.25, "hole_mass_mₑ": 0.66, "hole_masses_by_direction_mₑ": {"along a": 0.26, "along c": 2.2, "along b": 4.3}, "hole_density_of_states_mass_mₑ": 1.2, "effective_density_of_valence_states_at_300_K_per_cm3": 3.1e+19, "valence_top_at": "Γ", "distance_to_the_next_valence_band_eV": 0.06}, "structure": {"cell": {"a": 4.119, "b": 15.79, "c": 10.877}, "sites": [["Cs", "4c", 0, 0.259, 0.25], ["Dy", "4a", 0, 0, 0], ["Zn", "4c", 0, 0.5407, 0.25], ["Se", "4c", 0, 0.9459, 0.25], ["Se", "8f", 0, 0.3809, 0.5582]], "relaxed_in": "r²SCAN+rVV10", "starting_structure": "a measured one from the Crystallography Open Database"}, "ground_state": {"method": "r²SCAN+rVV10", "program": "our DFT code", "energy_above_hull_meV_per_atom": 0, "magnetic_order_without_4f_moments": "none"}, "run_times": {"this_property": ["Our DFT code, r²SCAN+rVV10 single point with band energies, 6 runs (12 atoms, 48 k-points): from 7 s (bands at 34 k-points) to 20 s (bands at 251 k-points) on 16 vCPUs (AMD EPYC), summing to 94 s.", "BoltzTraP2, band interpolation and Boltzmann transport (12 atoms, 6 bands, 651 irreducible k-points): 12 s on 4 vCPUs (AMD EPYC).", "Together these used 26 vCPU-minutes."]}}